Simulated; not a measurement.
{"formula": "ScB2", "space_group": "P6/mmm", "property": "the elastic constants, and the bulk, shear and Young's moduli", "method": {"name": "small strains, starting from the crystal as relaxed in revPBE", "program": "our DFT code", "run_in": "revPBE", "as_run": ["Our DFT code strained the relaxed crystal, in revPBE."], "in_general": "The cell is strained slightly along each independent direction, its atoms are relaxed, and the elastic constants are read from the stresses, in the ground state's own method and magnetic order. The moduli are Hill's means for a dense polycrystal at 0 K. They say how a perfect crystal gives at first, and nothing of when it yields or breaks. Our DFT code, VASP or ABINIT gives the forces and stresses, and our own scripts fit the constants to them. Outside our DFT code they also relax the atoms, and they correct VASP's stress for its cutoff."}, "notes": ["Our DFT code strained the relaxed crystal, in revPBE."], "values": {"bulk_modulus_in_GPa": 184, "shear_modulus_in_GPa": 190, "Young's_modulus_in_GPa": 424}, "structure": {"cell": {"a": 3.157, "c": 3.545}, "sites": [["Sc", "1a", 0, 0, 0], ["B", "2d", "1/3", "2/3", 0.5]], "relaxed_in": "revPBE", "starting_structure": "a measured one from the Crystallography Open Database"}, "notes_on_the_results": {"notes": ["Elastic constants in GPa (atoms relaxed under strains of about 2%, x along a and y in the plane of a and b): C₁₁ = 483, C₁₂ = 46.7, C₁₃ = 62.5, C₃₃ = 362, C₄₄ = 176.", "A polycrystal, by Hill's mean: bulk modulus 184 GPa, shear modulus 190 GPa, Young's modulus 424 GPa, Poisson's ratio 0.12."]}, "run_times": {"this_calculation": ["Our DFT code, revPBE relaxation in a fixed cell for the elastic constants, 2 runs (3 atoms, 11,109 k-points, 1 step): 5 s each on 4 vCPUs (Intel Xeon).", "Our DFT code, revPBE relaxation in a fixed cell for the elastic constants, 2 runs (3 atoms, 11,109 k-points, 3 steps): 12 to 14 s each on 16 vCPUs.", "Together these used 7.6 vCPU-minutes."]}}